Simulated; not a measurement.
{"formula": "LuPd2Ge", "space_group": "Pnma", "property": "relaxed structure and formation energy", "method": {"name": "r²SCAN", "program": "dft", "known_error": "On alloys and other crystals with few anions or none in our tests, it missed measured formation enthalpies by 0.05 eV per atom and volumes by 1.5% on average. Its competing phases and elements may have used any of our builds. Put on one zero, their energies agreed within 0.13 meV per atom in nine of ten, but about one magnetic run in fifty ended in another state."}, "notes": ["A learned potential took the relaxation's first steps, and DFT finished it. No distortion of lower symmetry was looked for, except any that an order of spins or orbitals brings, so the crystal may be unstable against one.", "The hull is built from a list of measured and predicted phases of these elements, in the same method. Most of those were relaxed by a learned potential and then loosely by DFT, which in a few left the potential's cell as it was.", "In our tests the cohesive energies of 22 transition metals missed by 0.4 eV per atom on average, and a compound carries its elements' errors in proportion.", "The states at the Fermi level are averaged over about 0.1 eV.", "The formation energy is relative to hcp Lu (ferromagnetic in r²SCAN, unlike the real metal; the moments lower that metal by about 25 meV per Lu atom), fcc Pd (ferromagnetic in r²SCAN, unlike the real metal; the moments lower that metal by about 10 meV per Pd atom) and diamond Ge."], "structure": {"cell": {"a": 7.202, "b": 7.093, "c": 5.512}, "sites": [["Lu", "4c", 0.0262, 0.25, 0.1444], ["Pd", "8d", 0.1849, 0.0512, 0.5854], ["Ge", "4c", 0.3806, 0.25, 0.8582]], "relaxed_in": "r²SCAN", "before_relaxation": {"source": "a calculated one from the Materials Project", "space_group": "Pnma", "cell": {"a": 7.188, "b": 7.084, "c": 5.512}, "sites": [["Lu", "4c", 0.0256, 0.25, 0.1452], ["Pd", "8d", 0.1858, 0.0508, 0.5846], ["Ge", "4c", 0.3808, 0.25, 0.8581]]}}, "values": {"formation_energy_eV_per_atom": -0.907, "energy_above_hull_meV_per_atom": 0, "cohesive_energy_eV_per_atom": 5.01, "band_gap_eV": 0.0, "states_at_fermi_level_per_eV_per_atom": 0.28, "unenhanced_sommerfeld_coefficient_mJ_per_K2_per_mol_of_atoms": 0.66, "density_g_per_cm3": 10.86, "volume_Å3_per_atom": 17.6, "magnetic_order": "none", "dimensions_of_bonding": 3, "is_polar": false, "nearest_neighbours_Å": {"Pd–Ge": 2.5, "Lu–Ge": 2.93}, "neighbours": {"Lu": "3 Ge (1 at 2.93, 1 at 2.96 and 1 at 3.00 Å) and 8 Pd at 3.00 to 3.10 Å", "Pd": "3 Ge (1 at 2.50, 1 at 2.52 and 1 at 2.62 Å), 4 Pd (1 at 2.82, 1 at 2.92 and 2 at 3.00 Å) and 4 Lu at 3.00 to 3.10 Å", "Ge": "6 Pd (2 at 2.50, 2 at 2.52 and 2 at 2.62 Å) and 3 Lu (1 at 2.93, 1 at 2.96 and 1 at 3.00 Å)"}, "shortest_distances_of_other_pairs_Å": {"Lu–Lu": 3.78, "Ge–Ge": 3.79}, "lowest_mixture_of_other_formulas": [{"formula": "LuPdGe", "space_group": "Imm2", "share_of_atoms": 0.562, "formation_energy_eV_per_atom": -0.994, "structure_is_from": "the Materials Project"}, {"formula": "LuPd5Ge", "space_group": "P4/mmm", "share_of_atoms": 0.438, "formation_energy_eV_per_atom": -0.779, "structure_is_by_analogy": true}], "energy_above_that_mixture_meV_per_atom": -7}, "notes_on_the_results": {"notes": ["Learned potentials relaxed some other structures of this formula and put them higher, and DFT didn't calculate them. The nearest is in space group Fm-3m, and is estimated to lie about 130 meV per atom higher.", "The relaxed crystal is itself among the listed phases, one from the Materials Project, and the Materials Project or the COD lists a sample in its space group.", "No lower state came from starting with parallel spins.", "It has no gap, as the valence and conduction bands overlap, by at least 0.63 eV."]}, "run_times": {"relaxation_and_ground_state": ["r²SCAN single point, 2 runs (16 atoms): 22 s (120 k-points, light settings) and 27 s (48 k-points, spin-polarised) on 4 vCPUs (AMD EPYC).", "r²SCAN single point, 3 runs (16 atoms): from 9 s (120 k-points, spin-polarised, light settings) to 16 s (300 k-points) on 16 vCPUs (AMD EPYC), summing to 37 s.", "r²SCAN relaxation (16 atoms, 160 k-points, 5 steps): 19 s on 16 vCPUs (AMD EPYC).", "r²SCAN single point with band energies, 3 runs (16 atoms, 160 k-points): from 14 s (bands at 25 k-points) to 45 s (bands at 448 k-points) on 16 vCPUs (AMD EPYC), summing to 85 s.", "r²SCAN single point with band energies (16 atoms, 160 k-points, bands at 10 k-points): 36 s on 4 vCPUs (AMD EPYC).", "Together these used 43 vCPU-minutes."]}}